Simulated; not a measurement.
{"formula": "Na2S5", "space_group": "Pnma", "property": "electronic permittivity and Born charges", "method": {"name": "HSE06 perturbation theory, with the ions held, on the structure from r²SCAN", "program": "dft", "known_error": "In our tests of HSE06 on 19 crystals without moments, the electronic permittivity was typically 2% from the measured one, and at worst 35% too low."}, "notes": ["The indices and the reflectance, at normal incidence, hold well below the gap and above the vibrations, and the polarisability is by Clausius and Mossotti's relation. A single permittivity is a mean over directions, and the single index and the reflectance follow from the mean electronic permittivity. The principal indices are listed lowest first, and the birefringence is their spread.", "Tensors have x along a and y in the plane of a and b, and a Born tensor is that of the atom at its site's listed position, with a row for each direction of the field. An element's sites are numbered in the structure's order.", "The structure's stability wasn't tested in HSE06.", "The remaining notes are on the crystal's structure and ground state.", "The gap in r²SCAN is typically 20 to 30% too narrow, by our tests."], "structure": {"cell": {"a": 7.689, "b": 14.558, "c": 5.806}, "sites": [["Na", "4a", 0, 0, 0], ["Na", "4c", 0.0542, 0.25, 0.2085], ["S", "4c", 0.3591, 0.25, 0.7252], ["S", "8d", 0.0424, 0.6342, 0.3877], ["S", "8d", 0.2031, 0.6027, 0.6617]], "relaxed_in": "r²SCAN", "starting_structure": "a measured one from the Crystallography Open Database"}, "values": {"electronic_permittivity": 3.77, "refractive_index": 1.94, "principal_refractive_indices": [1.827, 1.967, 2.025], "birefringence": 0.198, "reflectance_below_the_gap": 0.102, "electronic_polarisability_Å3_per_formula_unit": 18.6, "electronic_permittivity_tensor": [[3.34, 0, 0], [0, 4.1, 0], [0, 0, 3.87]], "born_charges_e": [{"site": "Na1", "mean": 1.29, "tensor": [[1.12, 0.02, 0.15], [0.03, 1.51, 0.09], [-0.21, -0.05, 1.24]]}, {"site": "Na2", "mean": 1.04, "tensor": [[1.16, 0, -0.16], [0, 0.73, 0], [-0.18, 0, 1.22]]}, {"site": "S1", "mean": -0.01, "tensor": [[-0.02, 0, 0.37], [0, 0.35, 0], [0.15, 0, -0.35]]}, {"site": "S2", "mean": -0.07, "tensor": [[-0.08, -0.07, 0.26], [-0.52, -0.23, -0.41], [0.37, -0.45, 0.1]]}, {"site": "S3", "mean": -1.09, "tensor": [[-1.05, -0.02, 0.06], [0.44, -1.06, 0.4], [-0.17, -0.03, -1.15]]}]}, "ground_state": {"method": "r²SCAN", "program": "dft", "energy_above_hull_meV_per_atom": 0, "magnetic_order": "none"}, "run_times": {"this_property": ["HSE06 single point (28 atoms, 8 k-points): 28 s on 16 vCPUs (AMD EPYC).", "HSE06 DFPT permittivity and Born charges with their ground state (28 atoms, 8 k-points, further k-points of its own for the field's response): 96 s on 32 vCPUs (Intel Xeon).", "Together these used 59 vCPU-minutes."]}}